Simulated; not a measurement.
{"formula": "La2PdPtZn", "space_group": "P2_1/m", "property": "optical response and colour of a metal", "method": {"name": "r²SCAN", "program": "dft", "known_error": "In our tests on 21 metals, its reflectance near 633 nm missed the measured one by 4 percentage points in the median, but by 19 to 28 in copper, TiN and AuAl₂, and in an earlier test by 38 in VN."}, "notes": ["The spectrum is that of independent particles, without local fields or spin–orbit coupling. The free electrons' damping isn't calculated, but taken as 0.1 eV. The transitions between bands are smeared by 0.1 eV, and their lifetimes, which would smooth peaks and dips, are left out.", "A reflectance is a flat surface's at normal incidence, and the colour is that of its mirror reflection in daylight. They and ε are means over polarisations. The film is free-standing and has that mean ε, and the sunlight is AM1.5G. The sphere is far smaller than the wavelength, and a value for a range is a mean over photon energy. The dip is the lowest clear local minimum from 390 to 750 nm, and its place is only rough.", "r²SCAN misplaces the f levels of La, so the transitions from or to them are unreliable.", "The lowest plasmon is taken as the first energy at which ε₁ rises through zero with an ε₂ under 2, or under 5 if that zero is sharp. The strongest peak of energy loss can lie far higher. Over 8 eV ε₁ often grazes zero, so the plasmon can be many eV wide, and another zero could have counted. Its energy hasn't been tested against measurement."], "structure": {"cell": {"a": 7.371, "b": 4.339, "c": 7.995, "beta": 111.6}, "sites": [["La", "2e", 0.0388, 0.25, 0.2034], ["La", "2e", 0.6247, 0.25, 0.358], ["Pd", "2e", 0.6717, 0.25, 0.8463], ["Pt", "2e", 0.0983, 0.25, 0.6175], ["Zn", "2e", 0.3494, 0.25, 0.9481]], "relaxed_in": "r²SCAN", "starting_structure": "a calculated one from the Alexandria database"}, "values": {"unscreened_plasma_energy_of_free_electrons_eV": 3.18, "least_unscreened_plasma_energy_over_polarisations_eV": 2.48, "polarisation_of_plasmon_and_onset": "in the direction in which the crystal conducts best", "lowest_plasmon_eV": 11.67, "interband_onset_eV": null, "reflectance_percent": {"450 nm": 43, "550 nm": 44, "633 nm": 50, "650 nm": 53}, "permittivity_at_633_nm": {"ε1": -2.8, "ε2": 12}, "dip_in_reflectance": {"wavelength_nm": 480, "reflectance_percent": 42}, "interband_ε2": {"0.5 eV": 84, "0.75 eV": 52, "1 eV": 37, "1.25 eV": 26, "1.5 eV": 19, "2 eV": 11, "3 eV": 13, "5 eV": 7.2}, "plasmonic_quality_−ε1/ε2_at_633_nm": 0.25, "colour_CIELAB": {"L*": 73, "a*": 3, "b*": 2, "C*": 4}, "sunlight_absorbed_by_an_opaque_piece_percent": 43, "daylight_through_a_10_nm_film_percent": 36, "width_of_hyperbolic_range_eV": 0.0, "absorption_of_a_small_sphere_in_water_um2_per_um3": {"400 to 700 nm": 19, "700 to 1350 nm": 6.2}, "mean_interband_ε2_from_800_to_2500_nm": 40}, "ground_state": {"method": "r²SCAN", "program": "dft", "energy_above_hull_meV_per_atom": 71, "magnetic_order": "none"}, "notes_on_the_results": {"notes": ["The free electrons' plasma energy is 3.18 eV (3.8 along b, 3.2 at 24° from a and 2.5 at 45° from c). The plasmon is given for light polarised in the direction in which the crystal conducts best. That polarisation's ε₁ first rises through zero at 2.39 eV, but with an ε₂ of 11 that is too damped to count as a plasmon. The lowest zero that is sharp, or has little loss, is the plasmon at 11.67 eV.", "For light polarised in the direction in which the crystal conducts best, the ε₂ of the transitions between bands is already over 1 at 0.3 eV, the lowest energy that is looked at, so no onset is given. A clear window, in which it stays under 1 just above the plasmon, is looked for only where the plasmon lies under 5 eV.", "At 633 nm, by axis, ε is −4.5 + 12i along b, −3.1 + 13i at 33° from c and −0.91 + 9.7i at 55° from a. Depending on the polarisation, the reflectance runs from 44 to 54%, a contrast of 11 points by the unrounded values.", "The absorption of a small sphere of it in water has no strong, clear peak between 0.5 and 5 eV, but rises to 69 μm² per μm³ by 5 eV. The sphere's plasmon needs ε₁ near −3.5 and a small ε₂.", "From 3.21 eV to 4.01 eV, ε₁ is negative for one polarisation and positive for another, and that is the widest of several such stretches. But to count as hyperbolic it has to be larger in size than ε₂ in both, and no such range is 0.05 eV wide. Within that stretch it comes nearest at 3.38 eV, where ε is −1.6 + 14i at 32° from a and 1.2 + 11i at 11° from c."]}, "run_times": {"this_property": ["r²SCAN single point with independent-particle optics (10 atoms, 250 k-points, 207 bands, k·p interpolation between the k-points): 87 s on 16 vCPUs (AMD EPYC)."]}}